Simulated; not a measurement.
{"formula": "PdAgGa4", "space_group": "Fddd", "property": "orbital make-up of the electronic states", "method": {"name": "r²SCAN, with Löwdin's projections of the states", "program": "our DFT code", "known_error": "In our tests on 61 crystals, our DFT code and VASP agreed within 0.05 eV on a centre and 1 point on a share nine times in ten, but another choice of orbitals often changes a share by 10 to 60% of itself, and typically moves a centre by 0.1 eV, or by 0.3 for an early metal's d and 0.7 for a metal's p."}, "notes": ["Our DFT code projects the states on free atoms' orbitals, made orthogonal by Löwdin's method, and our own script averages over energy, so counts and shares are approximate.", "A shell's centre is the mean energy of the middle 80% of its filled states, over all its element's atoms, and its marks are the means around their 10% and 90% points. Its count includes its share of the bonds, so a formally empty shell has one too.", "Energies are from the Fermi level, and states are counted down to −12 eV, or −17 for Ga 4s and Ga 4p. A shell may have gaps between its marks, so its centre is a mean and needn't be a level. Weight in a distant band can pull a mark far out, and the centre too.", "Densities of states are of both spins, and are converged to about 5%, except beside narrow peaks and in dips. Those at the Fermi level are averaged over about 0.1 eV, so beside a steep edge they take in its tail.", "The rest of the states lies in shells that aren't named, such as most elements' outer s, or in no orbital, as between the atoms. Most metals' empty p shells aren't projected on, so their neighbours' counts and shares take in part of that weight."], "structure": {"origin_choice": 2, "cell": {"a": 7.231, "b": 8.737, "c": 13.47}, "sites": [["Pd", "8a", 0.125, 0.125, 0.125], ["Ag", "8b", 0.125, 0.125, 0.625], ["Ga", "32h", 0.1194, 0.3712, 0.2315]], "relaxed_in": "r²SCAN", "starting_structure": "a calculated one from the Alexandria database"}, "values": {"filled_shells": {"Pd 4d": {"electrons_per_atom": 9.2, "centre_eV": -3.84, "lower_mark_eV": -5.6, "upper_mark_eV": -2.3}, "Ag 4d": {"electrons_per_atom": 9.6, "centre_eV": -5.9, "lower_mark_eV": -7.0, "upper_mark_eV": -4.7}, "Ga 4s": {"electrons_per_atom": 1.2, "centre_eV": -6.48, "lower_mark_eV": -9.6, "upper_mark_eV": -1.4}, "Ga 4p": {"electrons_per_atom": 2.0, "centre_eV": -3.77, "lower_mark_eV": -8.3, "upper_mark_eV": -0.7}}, "states_at_the_fermi_level_per_eV_per_atom": 0.33, "mean_states_per_eV_per_atom_in_ranges_from_the_fermi_level": {"−1.5 to 0 eV": 0.35, "−0.3 to 0 eV": 0.31, "0 to 0.3 eV": 0.3, "0 to 1.5 eV": 0.31}, "shares_at_the_fermi_level_percent": {"Ga 4p": 56, "Ga 4s": 25, "Pd 4d": 11, "Ag 4d": 3, "the rest": 5}, "states_at_the_fermi_level_per_eV_per_atom_of_its_element": {"Pd 4d": 0.21, "Ag 4d": 0.067, "Ga 4s": 0.12, "Ga 4p": 0.27}}, "ground_state": {"method": "r²SCAN", "program": "our DFT code", "energy_above_hull_meV_per_atom": 60, "magnetic_order": "none"}, "notes_on_the_results": {"notes": ["Within 1.5 eV of the Fermi level the density of states, per eV and atom and averaged over about 0.1 eV, is highest (0.43) at −1.40 eV. Within 1.5 eV of the Fermi level it is lowest (0.27) at +0.40 eV."]}, "run_times": {"this_property": ["Our DFT code, r²SCAN single point with density of states (12 atoms, 7×7×7 k-mesh, 13×13×13 k-mesh for the density of states): 48 s on 16 vCPUs (Intel Xeon)."]}}